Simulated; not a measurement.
{"formula": "NdCuSb2", "space_group": "P4/nmm", "property": "optical response and colour of a metal", "method": {"name": "r²SCAN", "program": "our DFT code", "known_error": "In our tests on 21 metals, its reflectance near 633 nm missed the measured one by 4 percentage points in the median, but by 19 to 28 in copper, TiN and AuAl₂, and in an earlier test by 38 in VN."}, "notes": ["The spectrum is that of independent particles, without local fields or spin–orbit coupling. The free electrons' damping isn't calculated, but taken as 0.1 eV. The transitions between bands are smeared by 0.1 eV, and their lifetimes, which would smooth peaks and dips, are left out.", "A reflectance is a flat surface's at normal incidence, and the colour is that of its mirror reflection in daylight. They and ε are means over polarisations. The film is free-standing and has that mean ε, and the sunlight is AM1.5G. The sphere is far smaller than the wavelength, and a value for a range is a mean over photon energy. The dip is the lowest clear local minimum from 390 to 750 nm, and its place is only rough.", "r²SCAN puts the filled d bands of Cu too high, so any transitions from them begin too low, in a true metal by some tenths of an eV. The 4f electrons of Nd are held in the core, so every transition from or to them is missing.", "The lowest plasmon is taken as the first energy at which ε₁ rises through zero with an ε₂ under 2, or under 5 if that zero is sharp. The strongest peak of energy loss can lie far higher. Over 8 eV ε₁ often grazes zero, so the plasmon can be many eV wide, and another zero could have counted. Its energy hasn't been tested against measurement.", "The remaining notes are on the crystal's structure and ground state.", "Nd is calculated as trivalent, with its 4f electrons held in the core, so their moment and levels are left out. Its PAW file is pslibrary's, regenerated with an added f projector that was set by agreement with VASP.", "The ground state's values with spin–orbit coupling are our DFT code's without it, plus the changes that VASP finds in r²SCAN, since our DFT code can't add it with our PAW files that hold 4f electrons in the core."], "structure": {"origin_choice": 2, "cell": {"a": 4.319, "c": 10.333}, "sites": [["Nd", "2c", 0.25, 0.25, 0.2528], ["Cu", "2a", 0.75, 0.25, 0], ["Sb", "2b", 0.75, 0.25, 0.5], ["Sb", "2c", 0.25, 0.25, 0.851]], "relaxed_in": "r²SCAN", "starting_structure": "a calculated one from the Materials Project"}, "values": {"unscreened_plasma_energy_of_free_electrons_eV": 4.86, "least_unscreened_plasma_energy_over_polarisations_eV": 1.79, "polarisation_of_plasmon_and_onset": "across c", "lowest_plasmon_eV": 14.85, "interband_onset_eV": null, "reflectance_percent": {"450 nm": 47, "550 nm": 47, "633 nm": 49, "650 nm": 49}, "permittivity_at_633_nm": {"ε1": 4.9, "ε2": 16}, "dip_in_reflectance": {"wavelength_nm": 490, "reflectance_percent": 45}, "interband_ε2": {"0.5 eV": 21, "0.75 eV": 22, "1 eV": 18, "1.25 eV": 14, "1.5 eV": 15, "2 eV": 16, "3 eV": 17, "5 eV": 8.4}, "colour_CIELAB": {"L*": 74, "a*": 2, "b*": 1, "C*": 2}, "sunlight_absorbed_by_an_opaque_piece_percent": 46, "daylight_through_a_10_nm_film_percent": 28, "width_of_hyperbolic_range_eV": 0.3, "absorption_of_a_small_sphere_in_water_um2_per_um3": {"400 to 700 nm": 13, "700 to 1350 nm": 6.3}, "mean_interband_ε2_from_800_to_2500_nm": 18}, "ground_state": {"method": "r²SCAN", "program": "our DFT code", "energy_above_hull_meV_per_atom": 0, "magnetic_order_without_4f_moments": "none"}, "notes_on_the_results": {"notes": ["The free electrons' plasma energy is 4.86 eV (5.8 across c and 1.8 along c). The plasmon is given for light polarised across c, where the crystal conducts best. That polarisation's ε₁ first rises through zero at 2.13 eV, but with an ε₂ of 15 that is too damped to count as a plasmon. The lowest zero that is sharp, or has little loss, is the plasmon at 14.85 eV.", "Up to 8 eV, the mean ε₂ of the transitions between bands has a local peak of 18 at 3.2 eV. For light polarised across c, the ε₂ of the transitions between bands is already over 1 at 0.3 eV, the lowest energy that is looked at, so no onset is given. A clear window, in which it stays under 1 just above the plasmon, is looked for only where the plasmon lies under 5 eV.", "At 633 nm, by axis, ε is −0.13 + 16i across c and 15 + 17i along c. Depending on the polarisation, it reflects 50% across c and 46% along c, a contrast of 4 points.", "The absorption of a small sphere of it in water has no strong, clear peak between 0.5 and 5 eV, but rises to 63 μm² per μm³ by 5 eV. The sphere's plasmon needs ε₁ near −3.5 and a small ε₂.", "From 0.51 eV to 0.81 eV the crystal is hyperbolic: ε₁ is negative for one polarisation and positive for another, and in both larger in size than ε₂. The loss matters least at 0.57 eV, where ε is −84 + 39i across c and 17 + 16i along c. Its lower end is set by the positive ε₁, and just beyond it ε is 15 + 15i along c. Its upper end is set by the positive ε₁, and just beyond it ε is 16 + 16i along c."]}, "run_times": {"this_property": ["Our DFT code, r²SCAN single point with independent-particle optics (8 atoms, 294 k-points, 64 empty bands): 21 min on 4 vCPUs (AMD EPYC)."]}}